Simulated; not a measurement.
{"material": "amorphous Hf₈₄Lu₁₆ oxynitride with 50% N", "nominal_atomic_percent": {"Hf": 33.12, "Lu": 6.31, "N": 30.28, "O": 30.28}, "how_its_cells_were_made": "The learned potential PET-MAD-S 1.6 cooled 6 melts of about 100 atoms (starting temperature 4400 to 4500 K) at 97 to 300 K/ps, with its pressure corrected to DFT's, to 45% of their starting temperature, and then to 300 K in a few ps. VASP, in r²SCAN+rVV10 without spin, then relaxed each glass's atoms and volume at 0 K. Springs kept the hot anions from pairing. So fast a quench leaves more disorder than a real glass has, and the composition may really crystallise or unmix.", "cell": "Number 5 of 6. One cell's values scatter about the glass's.", "atoms_in_the_cell": {"Hf": 33, "Lu": 6, "N": 30, "O": 30}, "structure": {"method": "A learned potential's quench, last relaxed in r²SCAN+rVV10 by our DFT code.", "cubic_cell_side_angstrom": 10.871, "positions_angstrom": {"Hf": [[10.27, 0.04, 5.06], [2.16, 0.19, 7.51], [4.61, 1.71, 9.6], [0.27, 5.06, 2.45], [4.57, 0.62, 4.17], [1.95, 3.1, 4.02], [1.98, 2.38, 10.75], [9.38, 3.05, 5.13], [8.16, 7.19, 8.38], [9.99, 10.84, 10.62], [7.64, 10.64, 3.01], [4.54, 9.09, 6.47], [7.74, 9.02, 5.7], [1.81, 10.25, 1.61], [6.14, 5.82, 5.4], [0.98, 7.98, 7.2], [9.93, 4.3, 10.32], [1.85, 5.95, 9.48], [4.29, 3.08, 6.9], [0.84, 3.84, 7.48], [4.86, 10.42, 1.11], [10.44, 7.65, 10.54], [3.64, 8.45, 9.74], [4.29, 4.08, 2.18], [7.08, 7.94, 0.42], [7.56, 3.95, 8.11], [6.78, 0.98, 6.39], [9.53, 1.29, 7.84], [6.9, 10.07, 9.1], [9.28, 6.15, 5.48], [2.13, 9.61, 4.57], [10.46, 1.81, 2.3], [10.26, 8.31, 2.73]], "Lu": [[7.96, 5.78, 2.53], [7.59, 2.18, 0.43], [6.67, 2.9, 3.67], [5.35, 5.19, 10.34], [2.58, 7.01, 1.92], [2.9, 5.94, 5.58]], "N": [[6.27, 10.26, 4.94], [10.14, 6.4, 3.62], [8.63, 1.59, 3.84], [1.47, 5.82, 7.37], [5.57, 3.39, 8.57], [7.61, 5.66, 6.94], [10.85, 9.32, 0.87], [10.82, 3.34, 3.68], [9.12, 9.5, 4.01], [2.37, 5.03, 3.44], [0.84, 6.22, 0.73], [8.06, 2.51, 6.76], [3.56, 10.27, 2.92], [3.33, 9.57, 8.09], [8.66, 10.73, 6.57], [0.76, 0.49, 3.43], [0.74, 9.96, 6.23], [3.33, 0.59, 0.13], [1.38, 8.5, 3.04], [5.54, 9.11, 10.34], [2.96, 2.0, 8.28], [1.22, 7.96, 9.24], [6.64, 8.75, 7.45], [3.77, 6.48, 9.47], [1.14, 3.94, 9.59], [3.44, 0.0, 5.78], [5.46, 2.24, 5.41], [2.59, 8.06, 5.84], [8.58, 8.88, 9.81], [9.64, 6.11, 9.37]], "O": [[3.91, 3.22, 0.12], [2.34, 3.49, 5.96], [9.4, 4.56, 1.49], [9.78, 2.31, 0.28], [4.59, 4.97, 6.43], [6.78, 6.61, 9.6], [5.72, 0.58, 8.02], [8.88, 7.46, 1.39], [6.61, 9.31, 1.89], [0.25, 0.45, 8.87], [6.43, 6.3, 1.23], [9.78, 3.29, 8.46], [3.67, 2.38, 3.24], [5.51, 4.83, 3.72], [10.29, 4.59, 6.17], [7.6, 7.12, 4.6], [0.75, 0.87, 0.69], [4.98, 7.36, 5.42], [9.7, 7.69, 6.71], [6.01, 0.97, 2.59], [1.36, 3.14, 1.64], [8.05, 4.48, 4.43], [6.08, 0.78, 10.7], [8.78, 0.38, 1.42], [6.25, 3.5, 1.63], [10.8, 1.87, 6.24], [7.84, 3.92, 10.12], [3.98, 5.66, 1.16], [3.13, 8.77, 0.8], [8.36, 0.78, 9.45]]}}, "density": {"method": "The volume that VASP's r²SCAN+rVV10 gave after the learned potential's quench.", "known_error": "It was 4% from the measured density (root mean square) in 45 oxide glasses and dense films.", "g_per_cm3": 10.1}, "thermal_conductivity": {"method": "Calculated by the harmonic theory of Allen and Feldman, in r²SCAN+rVV10 without spin, by our plane-wave PAW DFT code. That relaxed the cell's atoms again at its volume, to 0.003 eV/Å, and found its force constants by perturbation theory, at 500 eV and Γ. They were interpolated to 4×4×4 wavevectors, with the long-ranged forces of the Born charges. A mode's diffusivity sums its couplings to the others by the heat flux, and we gave that sum's delta function a Gaussian's standard deviation of 1.1 meV, which is four spacings of the lower half of the modes. The modes have Bose–Einstein statistics, and the structure is frozen at every temperature. Anharmonicity, the long free paths of sound waves, any electrons' heat and a film's interfaces are left out.", "known_error": "It usually reads low, and it failed its check on films. For about 55 bulk oxide glasses at room temperature, it gave a median 0.8 of the measured value, and 0.65 to 1.1 for eight in ten. About a quarter of those were measured as diffusivities, which we multiplied by our own heat capacities. For 19 oxide and nitride films the median was 0.8 too, but that range was 0.5 to 1.6, and it predicted the changes between one laboratory's films no better than assuming none. In–Zn and In–Ga–Zn oxides read 0.45 to 0.75, and no oxide of Hf or Zr could be checked. Other temperatures are nearly unchecked, and the cold values can be much lower still, as Si₃N₄'s was at 100 K.", "at_300_k_w_per_m_k": 0.831, "along_x_y_and_z_at_300_k_w_per_m_k": [0.803, 0.833, 0.856], "by_temperature_w_per_m_k": {"100 K": 0.424, "150 K": 0.57, "200 K": 0.685, "250 K": 0.769, "300 K": 0.831, "400 K": 0.908, "500 K": 0.951, "600 K": 0.977}}, "dielectric_response": {"method": "Perturbation theory in r²SCAN+rVV10 by our DFT code, on a shifted 2×2×2 mesh, with the ions' part from the harmonic modes at Γ. One soft mode can dominate that part in a cell.", "known_error": "These weren't themselves checked against measurements. In 356 oxide cells both constants were a median 2% above those of a method in VASP, whose static constant erred by about 25% against measured oxides. That one was 1.6 to 1.8 times too high for five of nine films with much La or Zr, and only 0.4 to 0.6 of the four highest measured constants, those of Nb₂O₅, SrTa₂O₆, LaLuO₃ and a bismuth borate.", "electronic_dielectric_constant": 6.07, "static_dielectric_constant": 29.4, "mean_born_charges_e": {"Hf": 4.9, "Lu": 3.86, "N": -3.4, "O": -2.76}}, "notes_on_the_results": {"remarks": ["1 of the 6 melts showed Bragg peaks at first, and ended amorphous only when cooled again, faster."]}, "run_times": ["r²SCAN+rVV10 relaxation, perturbation theory with a field and Allen–Feldman sums in our DFT code (99 atoms): 922 s on 16 vCPUs (AMD EPYC)."]}